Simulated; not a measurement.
{"material": "amorphous Ge₃₂As₂₄Te₄₄", "nominal_atomic_percent": {"As": 24.0, "Ge": 32.0, "Te": 44.0}, "how_its_cells_were_made": "A learned potential (a NEP) cooled 6 melts of about 100 atoms (starting temperature 1200 K) at 0.7 K/ps, under 0.3 GPa, and another, PET-MAD, annealed them. VASP, in r²SCAN+rVV10 without spin, then relaxed each glass's atoms and volume at 0 K. The melts were cooled under a load, which was chosen to bring six trial glasses near their measured densities. So fast a quench leaves more disorder than a real glass has, and the composition may really crystallise or unmix.", "cell": "Number 3 of 6. One cell's values scatter about the glass's.", "atoms_in_the_cell": {"As": 24, "Ge": 32, "Te": 44}, "structure": {"method": "A learned potential's quench, last relaxed in r²SCAN+rVV10 by our DFT code.", "cubic_cell_side_angstrom": 14.545, "positions_angstrom": {"As": [[13.91, 0.2, 0.29], [9.31, 14.42, 10.87], [4.04, 11.0, 3.38], [3.15, 7.53, 12.81], [12.11, 4.8, 7.73], [14.18, 1.19, 3.8], [4.92, 5.7, 12.67], [13.47, 0.38, 11.0], [3.98, 8.46, 10.63], [3.89, 7.07, 5.03], [4.19, 1.34, 9.53], [3.24, 9.29, 1.77], [5.56, 6.54, 10.4], [1.17, 6.29, 11.83], [13.53, 5.25, 9.69], [13.4, 13.74, 2.47], [11.52, 1.81, 10.45], [10.37, 12.25, 10.27], [4.22, 1.37, 11.95], [0.49, 14.29, 6.69], [1.61, 1.61, 2.38], [9.72, 10.45, 12.92], [7.74, 7.27, 11.4], [8.8, 12.36, 14.3]], "Ge": [[12.56, 2.22, 0.4], [3.07, 0.18, 3.78], [5.81, 14.04, 9.23], [0.96, 10.21, 6.07], [12.65, 13.69, 13.03], [6.25, 1.82, 5.49], [7.71, 2.32, 1.7], [2.09, 13.49, 0.28], [12.39, 2.38, 8.18], [10.22, 14.12, 13.18], [10.71, 8.57, 2.38], [13.1, 11.21, 12.96], [12.41, 3.88, 11.42], [10.32, 12.06, 1.7], [6.22, 2.74, 9.08], [8.36, 5.28, 6.04], [2.19, 7.65, 3.28], [12.25, 7.01, 10.84], [7.32, 10.48, 9.01], [7.71, 9.77, 11.49], [2.15, 7.04, 9.72], [2.12, 3.87, 3.28], [2.12, 6.02, 6.48], [12.55, 13.16, 9.53], [6.91, 10.15, 0.82], [8.88, 7.22, 9.21], [10.22, 10.15, 5.91], [4.93, 5.38, 1.35], [5.07, 14.48, 2.42], [6.59, 1.35, 12.95], [9.46, 5.34, 2.67], [12.71, 13.57, 7.1]], "Te": [[8.87, 10.88, 3.58], [10.88, 14.35, 2.76], [1.28, 11.25, 13.48], [11.05, 8.67, 9.22], [0.57, 7.82, 7.69], [12.87, 3.24, 2.8], [3.14, 3.77, 12.29], [7.67, 4.9, 0.77], [4.64, 4.29, 3.9], [7.41, 3.37, 11.29], [1.74, 5.77, 1.46], [4.68, 12.48, 0.83], [0.41, 1.94, 8.14], [5.14, 11.75, 8.24], [7.14, 14.22, 3.86], [7.62, 0.85, 7.82], [6.92, 13.34, 11.5], [5.02, 2.08, 0.88], [0.46, 4.52, 5.16], [14.1, 3.61, 13.34], [1.64, 12.66, 8.41], [9.06, 8.53, 0.12], [1.81, 12.39, 3.72], [5.58, 10.02, 12.96], [7.18, 8.31, 7.52], [14.2, 11.16, 9.72], [10.01, 2.07, 14.05], [12.53, 11.52, 5.54], [9.06, 3.27, 4.32], [3.7, 0.95, 6.15], [2.84, 4.75, 8.66], [11.68, 6.04, 1.57], [9.55, 4.69, 8.5], [3.65, 9.6, 5.87], [11.27, 1.02, 6.27], [9.21, 12.02, 7.86], [10.55, 5.55, 12.18], [14.03, 8.27, 12.29], [8.68, 7.45, 3.94], [14.49, 8.58, 4.11], [6.02, 4.52, 7.16], [12.54, 10.77, 1.1], [2.5, 13.68, 12.2], [5.56, 8.09, 2.17]]}}, "density": {"method": "The volume that VASP's r²SCAN+rVV10 gave after the learned potential's quench.", "known_error": "It was about 4% under the measured density in 32 chalcogenide glasses and films.", "g_per_cm3": 5.25}, "thermal_conductivity": {"method": "Calculated by the harmonic theory of Allen and Feldman, in r²SCAN+rVV10 without spin, by our plane-wave PAW DFT code. That relaxed the cell's atoms again at its volume, to 0.003 eV/Å, and found its force constants by perturbation theory, at 300 eV and Γ. They were interpolated to 4×4×4 wavevectors, with the long-ranged forces of the Born charges. A mode's diffusivity sums its couplings to the others by the heat flux, and we gave that sum's delta function a Gaussian's standard deviation of 0.35 meV, which is four spacings of the lower half of the modes. The modes have Bose–Einstein statistics, and the structure is frozen at every temperature. Anharmonicity, the long free paths of sound waves, any electrons' heat and a film's interfaces are left out.", "known_error": "It usually reads low, and it failed its check on changes. For about 35 chalcogenide glasses and films at room temperature, it gave a median of about 0.75 of the measured value, and 0.6 to 1.15 for eight in ten. Most bulk selenides read about 0.7, as did Ge₂Sb₂Te₅, the best-measured film, while one laboratory's films and two Te-rich glasses mostly read high. It followed the changes among bulk Ge–Ga–Se glasses, but among like tellurides it did worse than assuming none. Other temperatures are unchecked, and many such glasses soften or crystallise below 600 K.", "at_300_k_w_per_m_k": 0.15, "along_x_y_and_z_at_300_k_w_per_m_k": [0.14, 0.175, 0.136], "by_temperature_w_per_m_k": {"100 K": 0.138, "150 K": 0.145, "200 K": 0.148, "250 K": 0.15, "300 K": 0.15, "400 K": 0.151, "500 K": 0.152, "600 K": 0.152}}, "dielectric_response": {"method": "Perturbation theory in r²SCAN+rVV10 by our DFT code, on one shifted k-point, with the ions' part from the harmonic modes at Γ. One soft mode can dominate that part in a cell.", "known_error": "These weren't checked against measurements, and defect levels in a quenched cell's gap can inflate them. In 99 chalcogenide cells the electronic constant was a median 6% above that of a method in VASP, and the static one 9%. In this cell, the program warned that the k-points may be too few for this response.", "electronic_dielectric_constant": 17.7, "static_dielectric_constant": 30.2, "mean_born_charges_e": {"As": 0.02, "Ge": 2.07, "Te": -1.52}}, "run_times": ["r²SCAN+rVV10 relaxation, perturbation theory with a field and Allen–Feldman sums in our DFT code (100 atoms): 955 s on 16 vCPUs (AMD EPYC)."]}